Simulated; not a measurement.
{"formula": "SrAg2InGa", "space_group": "Imm2", "property": "phonon-limited electrical resistivity", "method": {"name": "Harmonic phonons and their coupling to the electrons by linear response in r²SCAN, without spin–orbit coupling, and then the Boltzmann equation, whose result our own script scales to the converged plasma energy", "program": "dft", "known_error": "In our tests it gave 0.35 to 1.6 times the measured resistivities of 37 compounds, and typically 0.85 times."}, "notes": ["The mesh of phonons stands for a supercell 11 Å wide. The electrons' smearing of 0.4 eV, with which the phonons were calculated, can hide a weak charge-density wave. For the sums over the Fermi surface, the phonons and their coupling were interpolated onto a much denser mesh.", "The resistivity that is given without an axis is the inverse of the conductivity's mean over directions, the mean free path is a mean too, and the plasma energy a root mean square.", "In our tests on 20 superconductors, λ in r²SCAN was typically 1.5 times the value inferred from experiment."], "caution": "Some of these results are doubtful; see the notes after them.", "values": {"resistivity_300K_microohm_cm": 19, "resistivity_by_axis_300K_microohm_cm": {"a": 23, "b": 18, "c": 18}, "resistivity_rise_300K_percent_per_K": 0.34, "resistivity_77K_microohm_cm": 4.2, "resistivity_of_8nm_wire_along_best_of_three_axes_300K_microohm_cm": 31, "current_weighted_mean_free_path_300K_nm": 8.8, "drude_lifetime_300K_fs": 9.3, "electronic_thermal_conductivity_by_wiedemann_franz_300K_W_per_m_K": 38, "plasma_energy_eV": 5.2, "plasma_energy_by_axis_eV": {"a": 4.8, "b": 5.3, "c": 5.4}, "root_mean_square_fermi_speed_1e6_m_per_s": 0.81, "states_of_both_spins_at_fermi_level_per_eV_per_atom": 0.37, "electron_phonon_coupling_lambda": 0.41, "transport_electron_phonon_coupling": 0.41, "phonon_energy_below_which_half_of_the_transport_coupling_lies_meV": 7.8, "phonon_energy_below_which_half_of_the_resistivity_at_77K_lies_meV": 6.8}, "structure": {"cell": {"a": 4.51, "b": 4.599, "c": 11.389}, "sites": [["Sr", "2a", 0, 0, 0], ["Ag", "2a", 0, 0, 0.3888], ["Ag", "2b", 0, 0.5, 0.7323], ["In", "2b", 0, 0.5, 0.2498], ["Ga", "2a", 0, 0, 0.6139]], "relaxed_in": "r²SCAN", "starting_structure": "a calculated one from the Alexandria database"}, "ground_state": {"method": "r²SCAN", "program": "dft", "energy_above_hull_meV_per_atom": 27, "magnetic_order": "none"}, "notes_on_the_results": {"notes": ["The density of states is averaged over much less than 0.1 eV, and a mean over that range differs from it.", "In μΩ cm, the resistivity is 1207 times the transport coupling, λ_tr, over the square of the plasma energy in eV, times 0.99 for how fully 300 K excites the phonons, and times 1.09 for the rest: the current favours the states that scatter least, and the bands change within kT of the Fermi level. The rise with temperature and the value at 77 K are by Ziman's formula, which at 77 K lay 10 to 80% above the full Boltzmann equation in our tests.", "The wire is a square one along c, the best of three directions at right angles, whose walls scatter every electron diffusely. Wires in other directions may differ: in our two tests on cubic metals, they gave up to 7% more in NiAl, and about twice as much in ReO₃.", "The mean free path isn't scaled to the converged plasma energy, and its convergence with the mesh for the Fermi surface wasn't checked. With an eighth of the points on the mesh for the Fermi surface, the resistivity comes out within 1%, and the wire's differs by under 1%. The density of states on the mesh for the Fermi surface is 7% below the converged one, so λ is probably about as much too low. The figure that is given for the states at the Fermi level is the converged one, and not the mesh's. There were 2 runs, in which the phonons' mesh, the k-points and the Fermi surface's mesh stood for supercells of the following widths. At 11, 34 and 90 Å, the Fermi surface wasn't well resolved, and λ was 0.41. The run at 11, 34 and 134 Å gave this result. The phonons' own mesh wasn't refined. The phonons were calculated directly at none of the wavevectors that would double the primitive cell, so an instability there could be missed."]}, "run_times": {"this_property": ["r²SCAN single point, 2 runs (5 atoms): 8 s (75 k-points) and 40 s (864 k-points) on 4 vCPUs (Intel Xeon).", "r²SCAN relaxation (5 atoms, 320 k-points, 5 steps): 38 s on 4 vCPUs (Intel Xeon).", "r²SCAN DFPT electron–phonon coupling with its ground state, Boltzmann resistivity and Eliashberg equations (5 atoms, 243 k-points, 9-point q-mesh, 4,608-point fine k- and q-mesh): 3.1 h on 16 vCPUs (Intel Xeon).", "r²SCAN DFPT electron–phonon coupling with its ground state, Boltzmann resistivity and Eliashberg equations (5 atoms, 243 k-points, 9-point q-mesh, 15,552-point fine k- and q-mesh): 71 min on 60 vCPUs (Intel Xeon).", "Together these used 120 vCPU-hours."]}}